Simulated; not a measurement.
{"formula": "AgMgVO4", "space_group": "Pnma", "property": "point defect", "of": {"defect": "interstitial H"}, "method": {"name": "r²SCAN supercell at one k-point, searched from several starting structures in PBEsol, corrected for its size, and set against HSE06's band edges", "program": "VASP 6.6.1, with our DFT code for the band edges and the permittivity, and pydefect 0.10.1 for the correction", "known_error": "This sort of defect wasn't checked systematically, but donors' levels deeper than 0.1 eV were 0.4 eV from measured ones on average, and anion vacancies' 0.6 eV; formation energies were 0.5 eV off for Schottky and Frenkel pairs, nearly all in halides, and a like calculation of neutral oxygen vacancies was 0.8 eV off."}, "notes": ["Charges from +1 to −1 were calculated, in a supercell of 112 atoms whose images lie 11.6 Å apart. There, at one mean-value k-point, away from Γ, VASP relaxed twelve defect structures with PBEsol, and then, with r²SCAN, the best at each charge that the defect held. A relaxation stops, often at its first step in the second functional, once it is predicted to gain under 4 meV more in the first or 8 meV in the second, and that gain is counted. One that runs out of steps may have up to 50 meV left. The size correction (after Kumagai and Oba) uses a static permittivity of 13 to 30 by axis.", "The remaining notes are on the crystal's structure and ground state.", "r²SCAN puts Cu's and Ag's filled d levels too high, so such a compound's gap is typically 0.8 to 1.5 eV too narrow, and can close."], "structure": {"cell": {"a": 9.408, "b": 6.705, "c": 5.315}, "sites": [["Ag", "4c", 0.1507, 0.25, 0.4973], ["Mg", "4a", 0, 0, 0], ["V", "4c", 0.3218, 0.25, 0.023], ["O", "4c", 0.1348, 0.25, 0.0584], ["O", "4c", 0.3841, 0.25, 0.7141], ["O", "8d", 0.1144, 0.5516, 0.6833]], "relaxed_in": "r²SCAN", "starting_structure": "a calculated one from the Materials Project"}, "values": {"host_band_gap_eV": 3.82, "stable_charges": [1, 0, -1], "transition_levels": [{"charges": "+1/0", "above_valence_band_eV": 2.76, "below_conduction_band_eV": 1.06}, {"charges": "0/-1", "above_valence_band_eV": 3.52, "below_conduction_band_eV": 0.29}], "formation_energy_with_fermi_level_at_valence_band_top_eV": {"+1": -0.47, "0": 2.29, "-1": 5.82}, "formation_energy_with_fermi_level_in_mid_gap_eV": 1.44, "growth_for_these_energies": {"chemical_potentials_from_elements_at_0_K_eV": {"H": -1.26}, "in_equilibrium_with": ["the phases into which the crystal would decompose, in its place", "elemental Ag", "solid Ag₃VO₄ from the Materials Project", "solid Mg₃V₂O₈ from the Materials Project", "solid Mg₂V₂O₇ from the Materials Project", "solid Mg₂VO₄(OH) (structure by analogy)"]}, "unpaired_electrons": {"+1": 0, "0": 1, "-1": 0}, "capture_of_a_carrier": {"charge_before": 0, "captures": "hole", "zero_phonon_line_eV": 2.76, "relaxation_energy_eV": 0.7, "mean_phonon_energy_meV": 77, "huang_rhys_factor": 9.1, "classical_barrier_to_nonradiative_capture_eV": 1.5, "emission_peak_if_radiative_eV": 2.06, "emission_width_at_300_K_eV": 0.58}}, "ground_state": {"method": "r²SCAN", "program": "our DFT code", "energy_above_hull_meV_per_atom": 11, "magnetic_order": "none"}, "notes_on_the_results": {"notes": ["Aligned by the mean electrostatic potential, HSE06's valence-band top lies 0.80 eV below r²SCAN's, and its conduction-band bottom 0.44 eV above r²SCAN's, whose gap is 2.58 eV with the supercell's settings. Unless it is said below, a deep level stays put while those edges move, so its depth changes by that edge's shift.", "At a charge of +1, it has 1 O at 0.99 Å. At a charge of 0, with one unpaired electron and 82% of the atoms' spin on one V, it has 1 O at 0.98 Å. At a charge of −1, it has 1 Ag at 1.79 Å and 1 V at 1.79 Å.", "By these energies the crystal can't form from O₂ at 1000 K and 1 bar (−1.10 eV for O), so, of the growths that its competing phases allow, the one that needs the least of that gas is taken, whether or not it is the best. These energies put the crystal 11 meV per atom above its competing phases of other formulas, which is within the functional's error, so it is taken as level with them, which narrows the chemical potentials' range or fixes them. From H₂ gas at 1000 K and 1 bar, whatever else that would form, H⁺ costs −1.02 eV with the Fermi level at the valence-band top.", "At a charge of 0 the defect can capture a hole from the valence-band top, which frees 2.76 eV. The atoms then move, by 2.0 amu^½ Å in mass-weighted distance, and give 0.70 eV to phonons, so the emission peaks at 2.06 eV. Of that relaxation, 0.26 eV is the correction for the cell's size, mostly for the ions' polarisation beyond it. The motion and its forces are only those within the cell. By the forces that set off that motion, the phonons' mean energy is 77 meV, and so the Huang–Rhys factor is 9.1. That makes the band 0.55 eV wide at half its height in the cold, and 0.58 eV at 300 K. The two states' parabolas cross 1.5 eV up, which is the classical barrier to capture without light. Any error in HSE06's gap passes into these energies. Stiff modes rule the phonons' mean energy, so the Huang–Rhys factor is a lower bound. The hole is taken from its band's edge, though by this method it first traps itself in this crystal, by 0.46 eV, which would lower the zero-phonon line by as much. In our tests in GaN, this method's emission peaks were 0.15 to 0.9 eV too low.", "Steam and hydrogen's other gaseous compounds are counted only as solids at 0 K, so in a crystal that hydrogen reduces easily the true formation energy is higher. With the Fermi level less than 0.47 eV above the valence-band top its energy is below zero, so it would form until it had pushed the Fermi level back.", "The level (0/−1) lies inside r²SCAN's own conduction band, and would leave the gap if it moved with that edge to HSE06's. By this method, the last electron at a charge of −1 is bound hardly more deeply, if at all, than one that traps itself in the perfect crystal, which gains 0.63 eV with its self-interaction avoided. So it may belong or pass to the host, and that charge may not be stable. Only its likeliest places were calculated, so a lower one may have been missed. Only the nearest neighbours are listed, so longer bonds may be left out. In such a compound of V, HSE06's gap may be too wide as well as too narrow, and the levels' depths err with it. The edges' error also passes into the formation energies of charged states, and of those with a shallow or localised carrier."]}, "run_times": {"this_property": ["Our DFT code, r²SCAN single point (28 atoms, 36 k-points): 16 s on 4 vCPUs (AMD EPYC).", "Our DFT code, HSE06 single point with band energies (28 atoms, 32 k-points, bands at 3 k-points): 2.3 min on 16 vCPUs (AMD EPYC).", "Our DFT code, r²SCAN single point with band energies (28 atoms, 64 k-points, bands at 4 k-points): 22 s on 4 vCPUs (AMD EPYC).", "Our DFT code, r²SCAN DFPT Γ-point phonons, permittivity and Born charges with their ground state (28 atoms, 48 k-points, further k-points of its own for the field's response): 2.2 min on 16 vCPUs (AMD EPYC).", "pydefect, finite-size charge corrections, 14 runs: 2 to 3 s each on 4 vCPUs (AMD EPYC), summing to 39 s.", "Its runs, timed or not, include those on the perfect crystal, and any on an element, but not those behind its hull of competing phases."]}}